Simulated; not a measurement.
{"formula": "MnPaAsO6", "space_group": "P-31c", "property": "magnetocrystalline anisotropy and orbital moments", "method": {"name": "r²SCAN with spin–orbit coupling, in the projected form, self-consistently, without the spins' canting", "program": "dft", "known_error": "On insulators with first-row d³ or high-spin d⁵ ions in our tests, it missed the measured anisotropy by up to 0.35 meV per magnetic atom. On eight of those in the DFT code, second variation missed by up to 0.13 meV, which was half of that crystal's measured value, and gave the wrong sign for one with a tiny anisotropy. r²SCAN has no unique form for spins that can tilt. On 60 random magnets with small cells, in the DFT code but with older PAW data and coarser k-meshes, the spin–orbit part in its multicollinear form, which we trust less, differed from the projected form's by a median of 21%, and had the other sign for 6."}, "notes": ["These values belong to the calculated collinear order, which may well not be the real one, and another order would have others.", "In the calculated order, spins are opposed in all of the Mn–Mn pairs at 4.44 Å and in none at 5.35 Å. The real crystal's pattern can be another.", "The anisotropy is for 0 K, and includes the dipolar energy.", "The remaining notes are on the crystal's structure and ground state.", "Few compounds of Pa have been made, so a missing competing phase is likelier than usual.", "In our tests on oxides of divalent Mn or Ni, the gap in r²SCAN with a U was mostly too narrow, by up to 1.8 eV.", "r²SCAN+U can choose the wrong magnetic order, or give one to a crystal that really has none."], "caution": "Some of these results are doubtful; see the notes after them.", "values": {"anisotropy_constant_MJ_per_m3": -0.16, "anisotropy_energy_meV_per_magnetic_atom": -0.11, "easy_plane_at_right_angles_to": "c", "direction_is_clear_of_the_known_error": false}, "structure": {"cell": {"a": 5.351, "c": 8.886}, "sites": [["Mn", "2b", 0, 0, 0], ["Pa", "2c", "1/3", "2/3", 0.25], ["As", "2d", "2/3", "1/3", 0.25], ["O", "12i", 0.0484, 0.3779, 0.6343]], "relaxed_in": "r²SCAN+U (U = 1.7 eV on Mn)", "starting_structure": "a calculated one from the Alexandria database"}, "ground_state": {"method": "r²SCAN+U", "program": "dft", "energy_above_hull_meV_per_atom": 198, "magnetic_order": "antiferromagnetic"}, "notes_on_the_results": {"notes": ["The anisotropy is from self-consistent runs with spin–orbit coupling, which is too strong in a 5f shell for second variation. In r²SCAN, without the coupling, the spin moments within atomic spheres are Mn ±4.31 μB. This calculation leaves out the U, so its moments and gap differ from the ground state's. Without spin–orbit coupling, and on a rough k-mesh, the gap is about 2.4 eV. With the coupling, the narrowest in the self-consistent runs is 2.33 eV.", "The spins come out lying in the plane at right angles to c. Along c they cost 0.111 meV per magnetic atom more, so K = −0.162 MJ/m³. In our tests on insulators semilocal functionals have missed by as much as this K, so which direction is easiest is in some doubt.", "None of our tests against measurement had a 5f shell with so small a moment, or none.", "The dipolar part is summed over the spin density of the run without spin–orbit coupling. It leaves out each atom's field on itself, taking an atom to be all the points that lie nearest to it. With touching spheres as the atoms, it would be −0.077 meV per magnetic atom, in place of −0.081.", "In its projected form, r²SCAN sees the spin density only along the direction that is being tested, so a tilt of the spins away from that direction has no exchange field. Symmetry lets the spins cant when they lie along some of these directions. The projected form leaves out the energy of that canting, which can exceed the whole anisotropy, and reverse its sign.", "The finest k-mesh has 196 points, with a smearing of 0.05 eV. The directions are compared by their free energies at that smearing. The PAW data and the cutoff, of 594 eV, are the defaults of the DFT code."]}, "run_times": {"this_property": ["r²SCAN single point (18 atoms, 48 k-points, spin-polarised): 9 s on 8 vCPUs (Intel Xeon).", "NumPy and SciPy, dipolar sum over the spin density: 8 s on 8 vCPUs (Intel Xeon).", "r²SCAN+SOC single point, 4 runs (18 atoms, non-collinear): from 26 s (48 k-points) to 3.6 min (196 k-points) on 8 vCPUs (Intel Xeon), summing to 6.4 min.", "Together these used 54 vCPU-minutes."]}}